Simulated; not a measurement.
{"formula": "La4Sb2N2Se", "space_group": "C2/m", "property": "band gap", "method": {"name": "HSE06, without phonons or spin–orbit coupling, but for the values that name the coupling", "program": "dft", "known_error": "In our tests HSE06 closed several narrow gaps, of up to 0.3 eV, and an optical one of 0.75 eV. A zero can also be false where the real crystal has a lower symmetry."}, "notes": ["The calculation keeps the crystal's symmetry, so it could miss a gap that needs orbitals or charges to order, or atoms to pair."], "caution": "The crystal's structure or ground state is in some doubt; see the notes after the results.", "values": {"band_gap_eV": 0.0, "band_gap_with_spin_orbit_eV": 0.0}, "structure": {"cell": {"a": 15.978, "b": 4.367, "c": 8.581, "beta": 118.79}, "sites": [["La", "4i", 0.2249, 0, 0.1405], ["La", "4i", 0.4784, 0, 0.2271], ["Sb", "4i", 0.1009, 0, 0.5647], ["N", "4i", 0.3241, 0, 0.013], ["Se", "2a", 0, 0, 0]], "relaxed_in": "r²SCAN+rVV10", "starting_structure": "a calculated one from the Alexandria database"}, "ground_state": {"method": "r²SCAN+rVV10", "program": "dft", "energy_above_hull_meV_per_atom": 44, "band_gap_eV": 0.0, "band_gap_with_spin_orbit_eV": 0.0, "magnetic_order": "none"}, "notes_on_the_results": {"notes": ["The valence and conduction bands overlap, by at least 0.21 eV.", "When HSE06 is made self-consistent with spin–orbit coupling, any gap is still under 0.05 eV.", "The remaining notes are on the crystal's structure and ground state.", "The ground state's bands, in r²SCAN+rVV10, touch or overlap only slightly, and that functional can close a real gap."]}, "run_times": {"this_property": ["HSE06 single point with band energies (9 atoms, 72 k-points, bands at 5 k-points): 30 s on 16 vCPUs (AMD EPYC).", "HSE06+SOC single point with band energies (9 atoms, 72 k-points, bands at 3 k-points): 2.5 min on 32 vCPUs (AMD EPYC).", "Together these used 88 vCPU-minutes."]}}